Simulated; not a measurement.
{"formula": "K2CaYbSb2", "space_group": "P-4m2", "property": "refractive index and optical absorption", "method": {"name": "r²SCAN+rVV10 by independent particles, moved to HSE06's gap, without excitons, local fields, phonons or spin–orbit coupling", "program": "dft", "known_error": "We have no test on compounds of ytterbium, and in our tests on 54 other crystals with direct gaps over 1.2 eV, it missed the refractive index measured below the gap by 3% on average."}, "notes": ["The onsets share the error of HSE06's gap. In our tests on two compounds of divalent ytterbium, HSE06's gap without spin–orbit coupling was 0.3 and 0.85 eV narrower than the measured one.", "HSE06 puts ytterbium's filled 4f levels too high, so a gap that starts from them is too narrow, and far too narrow with the coupling.", "The remaining notes are on the crystal's structure and ground state.", "r²SCAN binds trivalent Yb too weakly, by about 0.6 eV for each Yb atom beyond its usual error, and divalent YbCl₂ by 0.4, in our tests against measurement.", "r²SCAN puts ytterbium's filled 4f states too high, so the real gap may be much wider than r²SCAN's.", "With spin–orbit coupling a gap in r²SCAN+rVV10 is usually too narrow, so it needn't be nearer the real one than the gap without."], "caution": "Some of these results are doubtful; see the notes after them.", "structure": {"cell": {"a": 5.25, "c": 8.254}, "sites": [["K", "2g", 0, 0.5, 0.3665], ["Ca", "1a", 0, 0, 0], ["Yb", "1b", 0.5, 0.5, 0], ["Sb", "2g", 0, 0.5, 0.7938]], "relaxed_in": "r²SCAN+rVV10", "starting_structure": "a calculated one from the Open Quantum Materials Database"}, "values": {"refractive_index_at_long_wavelengths": 2.33, "electronic_permittivity": 5.43, "refractive_index_at_589_nm": 2.58, "refractive_index_at_589_nm_by_polarisation": {"across c": 2.63, "along c": 2.47}, "birefringence_at_long_wavelengths": 0.089, "birefringence_at_589_nm": 0.152, "abbe_number": null, "onset_of_direct_absorption_at_1_per_μm_eV": 1.9, "onset_above_band_gap_eV": 0.08, "onset_of_direct_absorption_at_10_per_μm_eV": 2.66, "direct_absorption_at_589_nm_per_μm": 7.3, "efficiency_of_an_ideal_solar_cell_0.5_μm_thick_by_direct_absorption_percent": 23.7}, "ground_state": {"method": "r²SCAN+rVV10", "program": "dft", "energy_above_hull_meV_per_atom": 18, "magnetic_order": "none"}, "notes_on_the_results": {"notes": ["The shift to HSE06's gap, of 1.70 eV, is probably set by d or f levels. It would then be false for the other transitions, and this spectrum far from the real one.", "Every transition is moved up by 1.70 eV, which makes the least direct gap 1.90 eV, as in HSE06. The band gap in HSE06 is 1.82 eV, and without phonons nothing is absorbed between the two.", "The transition across r²SCAN+rVV10's least direct gap, at M, is weak: its Kane energy 2|p|²/m is 0.05 eV, as a mean over polarisations (0.05 across c and 0.04 along c). Several states lie at each end, and the Kane energy is summed over those at one end. The first transition at that point whose mean Kane energy is 1 eV or more lies 1.84 eV higher.", "The polarisations' onsets lie close together: their spread, from where one reaches 1 per μm to where all do, is 0.01 eV.", "Up to 9 eV, the mean ε₂, smoothed by 0.1 eV, has peaks of 2.1 at 2.7 eV and 13 at 5.2 eV.", "Light of 589 nm lies above the direct gap, so the index there is the real part of a complex one, which we haven't tested and which can change fast with the wavelength. The mean index doesn't rise from 656 nm to 486, where it is 2.80 and 2.50, so it has no Abbe number.", "Sunlight (AM1.5G) offers 19.0 mA/cm² above the band gap of 1.82 eV, of which a film 500 nm thick on a mirror, with no reflection at its front, absorbs 16.9 by direct transitions. With only the radiative loss of a perfect absorber with that gap, a film's efficiency would be 23.7%. That is as uncertain as the absorption near the edge.", "The shift exceeds the gap that it corrects, so the strength of the absorption near the edge is uncertain. If p, d or f levels of Sb form a band edge, spin–orbit coupling mixes them, which can brighten a weak or forbidden transition, though not one that parity forbids. r²SCAN+rVV10 misplaces the f levels of Yb, so the transitions from or to them are unreliable.", "Spin–orbit coupling, which is left out, narrows the least direct gap by 0.61 eV, and may move the onsets by as much. The absorption at 589 nm could then be much stronger. A solar cell's efficiency could be far from this one.", "The remaining notes are on the crystal's structure and ground state.", "Spin–orbit coupling takes the ground state's density of states at the Fermi level from 0.00 to 6.80 per eV per atom."]}, "run_times": {"this_property": ["HSE06 single point with band energies (6 atoms, 64 k-points, bands at 1 k-point): 30 s on 16 vCPUs (AMD EPYC).", "r²SCAN+rVV10 single point with independent-particle optics (6 atoms, 150 k-points, 75-point k-mesh for the optics, 90 bands, k·p interpolation between the k-points): 50 s on 4 vCPUs (Intel Xeon).", "r²SCAN+rVV10 single point with independent-particle optics (6 atoms, 150 k-points, 1 k-point for the optics, 19 empty bands): 36 s on 4 vCPUs (Intel Xeon).", "Together these used 14 vCPU-minutes."]}}